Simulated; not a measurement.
{"formula": "BaY2O4", "space_group": "Pnma", "property": "relaxed structure and formation energy", "method": {"name": "r²SCAN", "program": "dft", "known_error": "On oxides and halides in our tests, it missed measured formation enthalpies by 0.07 eV per atom and volumes by 1% on average. Its competing phases and elements may have used one too. Put on one zero, their energies agreed within 0.13 meV per atom in nine of ten, but about one magnetic run in fifty ended in another state."}, "notes": ["A learned potential took the relaxation's first steps, and DFT finished it. No distortion of lower symmetry was looked for, except any that an order of spins or orbitals brings, so the crystal may be unstable against one.", "The hull is built from a list of measured and predicted phases of these elements, in the same method. Most of those were relaxed by a learned potential and then loosely by DFT, which in a few left the potential's cell as it was.", "In our tests the cohesive energies of 22 transition metals missed by 0.4 eV per atom on average, and a compound carries its elements' errors in proportion.", "A label such as Y1 counts that element's sites, in the structure's order.", "The formation energy is relative to bcc Ba, hcp Y (ferromagnetic in r²SCAN, unlike the real metal; the moments lower that metal by about 40 meV per Y atom) and O₂ molecules.", "The gap in r²SCAN is typically 20 to 30% too narrow, by our tests."], "caution": "Some of these results are doubtful; see the notes after them.", "values": {"formation_energy_eV_per_atom": -3.585, "energy_above_hull_meV_per_atom": 0, "cohesive_energy_eV_per_atom": 6.68, "band_gap_eV": 3.86, "gap_is_direct": true, "least_direct_gap_eV": 3.86, "density_g_per_cm3": 5.77, "volume_Å3_per_atom": 15.58, "magnetic_order": "none", "dimensions_of_bonding": 3, "is_polar": false, "nearest_neighbours_Å": {"Y–O": 2.25, "Ba–O": 2.71}, "neighbours": {"Ba": "8 O at 2.71 to 2.93 Å", "Y1 and Y2": "6 O at 2.25 to 2.35 Å [YO₆ octahedron, angles 78 to 105°]", "O1 and O2": "3 Y at 2.25 to 2.33 Å and 2 Ba at 2.72 to 2.92 Å", "O3": "3 Y (1 at 2.30 and 2 at 2.35 Å) and 2 Ba at 2.71 Å", "O4": "3 Y (2 at 2.25 and 1 at 2.29 Å) and 2 Ba at 2.88 and 2.93 Å"}, "shortest_distances_of_other_pairs_Å": {"Ba–Y": 3.42, "Ba–Ba": 3.46, "Y–Y": 3.46}, "lowest_mixture_of_other_formulas": [{"formula": "Ba3Y4O9", "space_group": "R32", "share_of_atoms": 0.762, "formation_energy_eV_per_atom": -3.458, "structure_is_from": "the Materials Project"}, {"formula": "Y2O3", "space_group": "Ia-3", "share_of_atoms": 0.238, "formation_energy_eV_per_atom": -3.871, "structure_is_from": "the Materials Project"}], "energy_above_that_mixture_meV_per_atom": -29}, "structure": {"cell": {"a": 10.412, "b": 3.455, "c": 12.127}, "sites": [["Ba", "4c", 0.2468, 0.25, 0.1491], ["Y", "4c", 0.0735, 0.25, 0.3889], ["Y", "4c", 0.078, 0.25, 0.8911], ["O", "4c", 0.0709, 0.25, 0.5742], ["O", "4c", 0.2906, 0.25, 0.8405], ["O", "4c", 0.384, 0.25, 0.5183], ["O", "4c", 0.4813, 0.25, 0.283]], "relaxed_in": "r²SCAN", "before_relaxation": {"source": "a calculated one from the Materials Project", "space_group": "Pnma", "cell": {"a": 10.436, "b": 3.461, "c": 12.14}, "sites": [["Ba", "4c", 0.2467, 0.25, 0.1494], ["Y", "4c", 0.0733, 0.25, 0.389], ["Y", "4c", 0.078, 0.25, 0.8912], ["O", "4c", 0.0702, 0.25, 0.574], ["O", "4c", 0.2907, 0.25, 0.8412], ["O", "4c", 0.3848, 0.25, 0.5178], ["O", "4c", 0.4811, 0.25, 0.2829]]}}, "notes_on_the_results": {"notes": ["Through its 8 O, Ba shares faces with 2 Ba and 2 Y, edges with 5 Y, and corners with 2 Ba and 8 Y. Through its 6 O, Y1 shares faces with 2 Ba, edges with 4 Y, and corners with 6 Ba and 4 Y (Y–O–Y 122 to 130°). Through its 6 O, Y2 shares edges with 5 Ba and 4 Y, and corners with 2 Ba and 4 Y (Y–O–Y 122 to 130°).", "Learned potentials relaxed some other structures of this formula and put them higher, and DFT didn't calculate them, so one may still be lower. The nearest is in space group Cmcm, and is estimated to lie about 40 meV per atom higher.", "The relaxed crystal is itself among the listed phases, one from the Materials Project, and the Materials Project or the COD lists a sample in its space group.", "No moments survive from a start with parallel spins.", "The band gap is direct, at Γ."]}, "run_times": {"relaxation_and_ground_state": ["r²SCAN single point, 2 runs (28 atoms): 25 s (108 k-points) and 49 s (24 k-points, spin-polarised) on 4 vCPUs (Intel Xeon).", "r²SCAN relaxation (28 atoms, 24 k-points, 4 steps): 18 s on 4 vCPUs (Intel Xeon 6975P-C).", "r²SCAN single point with band energies, 2 runs (28 atoms, 24 k-points): 18 s (bands at 4 k-points) and 41 s (bands at 52 k-points) on 4 vCPUs (Intel Xeon).", "Together these used 10 vCPU-minutes."]}}